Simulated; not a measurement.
{"formula": "MgIn2Te4", "space_group": "R-3m", "property": "electric field gradients and quadrupole couplings", "method": {"name": "r²SCAN+rVV10", "program": "dft", "known_error": "In our tests on 74 crystals, 83 quadrupole couplings of various elements lay typically 10% from the measured ones, and within 25% four times in five, though small ones can be far off."}, "notes": ["The gradients are for atoms at rest. Vzz is the tensor's principal value of largest size. A coupling is the size of eQVzz/h, for the isotope's tabulated quadrupole moment Q (Stone, IAEA, INDC(NDS)-0833, 2021). A site's number counts its element's sites in the structure's order.", "Spin–orbit coupling is left out, which can move the gradients at and beside In and Te. In our tests it moved some heavy elements' by next to nothing, and Bi's in Bi₂Se₃ by over half.", "The remaining notes are on the crystal's structure and ground state.", "Without spin–orbit coupling, a narrow gap in r²SCAN+rVV10 of a compound of Sb, Te, Hg or Tl can be too wide as well as too narrow.", "With spin–orbit coupling a gap in r²SCAN+rVV10 is usually too narrow, so it needn't be nearer the real one than the gap without."], "caution": "The crystal's structure or ground state is in some doubt; see the notes after the results.", "values": {"sites": {"Mg": {"Vzz_1e21_V_per_m2": 0.173, "asymmetry": 0.0, "isotope": "25Mg", "quadrupole_coupling_size_MHz": 0.833, "highest_NQR_line_MHz": 0.25}, "In": {"Vzz_1e21_V_per_m2": -9.15, "asymmetry": 0.0, "Vzz_axis": "along c (towards a neighbouring Te)", "isotope": "115In", "quadrupole_coupling_size_MHz": 171, "highest_NQR_line_MHz": 28.5}, "Te1": {"Vzz_1e21_V_per_m2": -16.6, "asymmetry": 0.0}, "Te2": {"Vzz_1e21_V_per_m2": 46.3, "asymmetry": 0.0}}}, "structure": {"cell": {"a": 4.381, "c": 43.156}, "sites": [["Mg", "3a", 0, 0, 0], ["In", "6c", 0, 0, 0.2365], ["Te", "6c", 0, 0, 0.1275], ["Te", "6c", 0, 0, 0.2993]], "relaxed_in": "r²SCAN+rVV10", "starting_structure": "a guess, made by putting other elements into a known structure and scaling its cell"}, "ground_state": {"method": "r²SCAN+rVV10", "program": "dft", "energy_above_hull_meV_per_atom": 11, "magnetic_order": "none"}, "notes_on_the_results": {"notes": ["By Löwdin's projections, In's p orbital along the axis of Vzz holds 0.62 electrons, and the two across it 0.55 each on average. These counts move charge from anions to cations, so they compare only between sites with like neighbours, and to about 0.03 electron. In our tests an imbalance of under 0.2 electron followed the gradient poorly.", "The remaining notes are on the crystal's structure and ground state.", "The crystal lies 11 meV per atom above another structure of this formula, one from the Materials Project in space group I-4."]}, "run_times": {"this_property": ["r²SCAN+rVV10 single point with electric field gradients (7 atoms, 196 k-points): 16 s on 4 vCPUs (AMD EPYC).", "r²SCAN+rVV10 single point (7 atoms, 196 k-points): 18 s on 4 vCPUs (AMD EPYC).", "Together these used 2.3 vCPU-minutes."]}}